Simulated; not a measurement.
{"formula": "MnGa2Se4", "space_group": "I-42m", "property": "magnetic ordering temperature, exchange couplings and magnons", "method": {"name": "r²SCAN fit to collinear orders' energies, with a classical Monte Carlo", "program": "The DFT code and UppASD 6.0.2", "known_error": "On insulators in our tests, it came within a quarter of the measured ordering temperature for 8 of 17, and was mostly too high."}, "notes": ["These values belong to the calculated collinear order, which may well not be the real one, and another order would have others.", "The couplings are from the energies of collinear orders, with the relaxed crystal held. 12 runs were made, in cells of up to 28 atoms. The k-meshes have 18 to 36 points.", "The model leaves out anisotropy, which can hold a collinear order against a small gain.", "The Curie–Weiss temperature is much rougher than an ordering temperature, and can have the wrong sign where couplings compete.", "A coupling's neighbours are the number of such pairs that an atom of its first site has, on average.", "With the same couplings, quantum spins S would have mean-field and Curie–Weiss temperatures (S + 1)/S times as large as these classical ones.", "For Cr, Mn, Fe and Ni, r²SCAN's couplings are about 1.2 to 2.2 times too strong (judging by Alaei et al., arXiv:2504.15764). Classical spins order too low, which partly hides that in the temperature.", "The remaining notes are on the crystal's structure and ground state.", "A real form can lie above another if it is made at high pressure or temperature. DFT can also misrank two forms, as r²SCAN puts rutile above anatase, and hcp Co above bcc.", "r²SCAN can choose the wrong magnetic order, or give one to a crystal that really has none."], "caution": "Some of these results are doubtful; see the notes after them.", "structure": {"cell": {"a": 5.469, "c": 11.677}, "sites": [["Mn", "2a", 0, 0, 0], ["Ga", "4d", 0, 0.5, 0.25], ["Se", "8i", 0.232, 0.232, 0.3755]], "relaxed_in": "r²SCAN", "starting_structure": "a calculated one from the Materials Project"}, "values": {"neel_temperature_K": null, "mean_field_temperature_K": null, "curie_weiss_temperature_K": -62, "model_keeps_the_order": false, "magnon_bandwidth_meV": null, "mean_spins_with_what_they_induce_μB": {"Mn": 5.0}, "chief_couplings": [{"pair": "Mn–Mn", "distance_Å": 5.47, "neighbours": 4, "spins": "parallel", "J_meV": -1.03}, {"pair": "Mn–Mn", "distance_Å": 7.0, "neighbours": 8, "spins": "opposed", "J_meV": -1.26}, {"pair": "Mn–Mn", "distance_Å": 7.73, "neighbours": 4, "spins": "parallel", "J_meV": -0.45}]}, "measured": ["Measured on MnGa2Se4 (I-4): Curie-Weiss temperature -23 K (give or take 2, by magnetic susceptibility, on a powder)."], "ground_state": {"method": "r²SCAN", "program": "dft", "energy_above_hull_meV_per_atom": 12, "magnetic_order": "antiferromagnetic"}, "notes_on_the_results": {"notes": ["They are fitted to E = −Σ J e·e over pairs of unit vectors, so a positive J favours parallel spins. There are 3 couplings, out to 7.7 Å, which take in those of longer bonds. The fit misses the energies by 0.02 meV per spin, where those energies span 11 meV per spin. One of the orders lies 0.43 meV per spin below the calculated order.", "All of one atom's couplings add up to: Mn +4.14 meV. In such a sum each counts as positive where it favours this order. In the model, parallel spins lie 10 meV per spin above this order, with the structure held.", "Cooled in UppASD, the model ends in a spiral or canted state, 0.51 meV per spin below this order. That gain is 19.7% of the cooled state's energy. In that state the Mn–Mn pairs at 5.47 Å that are parallel in this order have a mean cosine of +0.26, and the Mn–Mn pairs at 7.00 Å that are opposed in this order have a mean cosine of −0.64.", "In a classical Monte Carlo (UppASD) the cooled state orders at 8.4 K, against 20 K in mean field. Since that state isn't the collinear order that was calculated, neither of its temperatures is given as a value.", "The remaining notes are on the crystal's structure and ground state.", "The crystal lies 12 meV per atom above another structure of this formula, a measured one (COD 7222755) in space group I-4.", "Without a U, the gap in r²SCAN of a compound with moments on an open d shell can be several times too narrow."]}, "run_times": {"this_property": ["r²SCAN single point, 6 runs (14 atoms, spin-polarised): from 17 s (32 k-points) to 33 s (36 k-points) on 4 vCPUs (AMD EPYC), summing to 2.5 min.", "r²SCAN single point, 6 runs (28 atoms, spin-polarised): from 15 s (3×3×3 k-mesh) to 29 s (25 k-points) on 16 vCPUs, summing to 2.3 min.", "UppASD, classical Heisenberg Monte Carlo temperature scan with the model's ground state (2 spins and 16 couplings per cell, supercells of some thousands of spins): 16 s on 16 vCPUs (Intel Xeon).", "Together these used 51 vCPU-minutes."]}}